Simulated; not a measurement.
{"material": "Ba₀.₅Pb₀.₅ZrO₃/BaZrO₃ on Ba₀.₅Pb₀.₅ZrO₃(001)", "family": "junctions of perovskite oxides", "design": {"substrate": "Ba0.5Pb0.5ZrO3", "face": "001", "first": "Ba0.5Pb0.5ZrO3", "second": "BaZrO3"}, "junction": "Ba₀.₅Pb₀.₅ZrO₃/BaZrO₃ on Ba₀.₅Pb₀.₅ZrO₃(001)", "structure": "perovskite", "substrate": "Ba₀.₅Pb₀.₅ZrO₃", "face": "(001)", "method": {"program": "dft", "version": "0.2.0 for most permittivities and relaxations of superlattices", "settings": "PAW at 520 eV. Each layer is relaxed in r²SCAN as a strained bulk crystal. Its band edges are those of a dielectric-dependent hybrid, which is PBE0 with its share of exact exchange set once to the inverse of the layer's electronic permittivity in r²SCAN. r²SCAN adds the shifts from a finer k-mesh and from spin–orbit coupling. The potentials at the atoms of an r²SCAN superlattice line up the two layers, whose middles are held while the interfaces relax, and the barriers are the mean of its two interfaces'."}, "check_against_measurements": {"summary": "The barrier for holes was compared with five measured junctions (Schafranek et al., 2011; Treske et al., 2015; Baniecki et al., 2017; Kim et al., 2019; Hoffmann et al., 2026), which are too few for a verdict. Two of the five are photoemission values that their authors think 0.3 and 0.4 eV too small, and two more junctions were left out since laboratories disagree. Its mean error was 0.58 eV in a value, more than the measured values' mean size of 0.34 eV, and 0.43 eV in a change between two junctions, which beats predicting no change (0.73 eV) only through one of the five. Two barriers calculated as 1.1 eV were measured as 0.16 and 0.30 eV, and one calculated as −0.54 eV as 0.15 eV. HSE06, which hadn't been chosen beforehand, did better on the same five, with 0.37 eV in a value and 0.16 eV in a change. The barrier for electrons did worse than predicting no change, with a mean error of 1.2 eV on six junctions, whose values were derived from valence offsets and gaps, or from tunnelling fits that their authors call underestimates (Kim et al., 2017 and 2019; Cho et al., 2021). Alloys and the gaps are unchecked.", "properties": {"barrier for holes": {"bar": "missed, with too few cases, an error in a change of 0.43 eV, against a bar of 0.35 and 0.73 for predicting no change, and an error in a value of 0.58 eV, against a bar of 0.17", "least_change_taken_as_resolved": "0.75 eV"}}, "failed": {"barrier for electrons": "an error in a change of 0.83 eV, against a bar of 0.13 and 0.27 for predicting no change"}}, "warnings": "An alloy is one small ordered cell, the interfaces are undoped, and the atoms don't vibrate. Whether a layer could be grown, or would relax its strain, separate or take another structure, is untested. Each bulk layer keeps a centre of inversion, so a ferroelectric is calculated unpolarised. The superlattice's free planes can polarise. In five junctions with a titanate, barring their moves in the plane changed the r²SCAN line-up by up to 0.05 eV. Relaxed in the DFT code's r²SCAN, eleven alloys' lattice constants lay from 0.1% below to 0.8% above the interpolated ones, so an alloy's strains can be out by that much. Two B cations in equal amounts are in rock-salt order, whose gap may be far from a random alloy's. The layers share an AO plane at one interface and a BO₂ plane at the other, and the barriers are the mean of the two. Those planes leave no charge even where the cations' valences differ, so any electron gas is left out.", "definitions": "The barrier for electrons is the second layer's conduction edge less the first's, and that for holes is the first's valence edge less the second's. Of the four methods, the last is the result, and the only one that the check against measurements speaks of. The substrate only sets the lattice in the plane. Strain is positive under tension, against a lattice that in an alloy is interpolated linearly between calculated ones.", "barriers_from_the_first_layer_into_the_second_eV": {"r²SCAN": {"electrons": -0.034, "holes": 0.339}, "HSE06": {"electrons": -0.058, "holes": 0.583}, "dielectric-dependent hybrid": {"electrons": 0.036, "holes": 0.707}, "that hybrid with spin–orbit coupling": {"electrons": 0.143, "holes": 0.706}}, "calculated_alignment": "straddling (type I)", "layers": [{"material": "Ba₀.₅Pb₀.₅ZrO₃", "is_an_ordered_model_of_an_alloy": true, "strains_along_the_cell_vectors_in_the_plane_percent": [0.0, 0.0], "principal_strains_in_the_plane_percent": [0.0, 0.0], "strain_along_the_growth_percent": 0.57, "mean_bonds_A": {"Zr–O": 2.106}, "mean_B_O_B_angles_degrees": {"in the plane": 166.5, "across the plane": 163.1}, "electronic_permittivity_r2scan": 5.12, "share_of_exact_exchange": 0.195, "orbitals_of_the_edges_r2scan": {"valence": {"O 2p": 0.791, "Pb 6s": 0.2}, "conduction": {"O 2s": 0.007, "O 2p": 0.02, "Zr 4d": 0.905, "Pb 6p": 0.067}}, "gap_eV": {"r²SCAN": 3.491, "HSE06": 4.238, "dielectric-dependent hybrid": 4.523, "that hybrid with spin–orbit coupling": 4.388}, "structure_before_relaxing_A": {"symbols": ["O", "O", "O", "O", "O", "O", "O", "O", "O", "O", "O", "O", "Zr", "Zr", "Zr", "Zr", "Ba", "Pb", "Ba", "Pb"], "cell": [[5.896, 0.0, 0.0], [0.0, 5.896, 0.0], [0.0, 0.0, 8.339]], "positions": [[1.3266, 1.6214, -0.208455], [4.2746, 1.3266, 0.208455], [1.6214, 4.5694, -0.208455], [4.5694, 4.2746, 0.208455], [0.294828, 0.0, 2.08475], [2.653172, 2.948, 2.08475], [1.3266, 1.6214, 4.377955], [4.2746, 1.3266, 3.961045], [1.6214, 4.5694, 4.377955], [4.5694, 4.2746, 3.961045], [-0.294828, 0.0, 6.25425], [3.242828, 2.948, 6.25425], [0.0, 0.0, 0.0], [2.948, 2.948, 0.0], [0.0, 0.0, 4.1695], [2.948, 2.948, 4.1695], [2.948, 0.0, 2.08475], [0.0, 2.948, 2.08475], [2.948, 0.0, 6.25425], [0.0, 2.948, 6.25425]]}, "structure_after_relaxing_A": {"symbols": ["O", "O", "O", "O", "O", "O", "O", "O", "O", "O", "O", "O", "Zr", "Zr", "Zr", "Zr", "Ba", "Pb", "Ba", "Pb"], "cell": [[5.896, 0.0, 0.0], [0.0, 5.896, 0.0], [0.0, 0.0, 8.386213]], "positions": [[1.345693, 1.602285, 8.161794], [4.277226, 1.329272, -0.000574], [1.618774, 4.566728, 8.386787], [4.550307, 4.293715, 0.22442], [0.148348, 0.273035, 2.096553], [2.67568, 2.798966, 2.096553], [1.345693, 1.602285, 4.417526], [4.277226, 1.329272, 4.19368], [1.618774, 4.566728, 4.192533], [4.550307, 4.293715, 3.968687], [5.747652, -0.273035, 6.28966], [3.22032, 3.097034, 6.28966], [0.0, 0.0, 0.0], [2.948, 2.948, 0.0], [0.0, 0.0, 4.193107], [2.948, 2.948, 4.193107], [2.993153, -0.044964, 2.096553], [0.171545, 2.777278, 2.096553], [2.902847, 0.044964, 6.28966], [-0.171545, 3.118722, 6.28966]]}}, {"material": "BaZrO₃", "is_an_ordered_model_of_an_alloy": false, "strains_along_the_cell_vectors_in_the_plane_percent": [-0.86, -0.86], "principal_strains_in_the_plane_percent": [-0.86, -0.86], "strain_along_the_growth_percent": 0.54, "mean_bonds_A": {"Zr–O": 2.098}, "mean_B_O_B_angles_degrees": {"in the plane": 171.5, "across the plane": 180.0}, "electronic_permittivity_r2scan": 4.49, "share_of_exact_exchange": 0.223, "orbitals_of_the_edges_r2scan": {"valence": {"O 2p": 0.995}, "conduction": {"Zr 4d": 0.995}}, "gap_eV": {"r²SCAN": 3.797, "HSE06": 4.763, "dielectric-dependent hybrid": 5.266, "that hybrid with spin–orbit coupling": 5.237}, "structure_before_relaxing_A": {"symbols": ["O", "O", "O", "O", "O", "O", "O", "O", "O", "O", "O", "O", "Zr", "Zr", "Zr", "Zr", "Ba", "Ba", "Ba", "Ba"], "cell": [[5.896, 0.0, 0.0], [0.0, 5.896, 0.0], [0.0, 0.0, 8.453572]], "positions": [[1.3266, 1.6214, -0.211348], [4.2746, 1.3266, 0.211348], [1.6214, 4.5694, -0.211348], [4.5694, 4.2746, 0.211348], [0.294789, 0.0, 2.113393], [2.653211, 2.948, 2.113393], [1.6214, 1.3266, 4.438134], [4.5694, 1.6214, 4.015439], [1.3266, 4.2746, 4.438134], [4.2746, 4.5694, 4.015439], [-0.294789, 0.0, 6.340179], [3.242789, 2.948, 6.340179], [0.0, 0.0, 0.0], [2.948, 2.948, 0.0], [0.0, 0.0, 4.226786], [2.948, 2.948, 4.226786], [2.948, 0.0, 2.113393], [0.0, 2.948, 2.113393], [2.948, 0.0, 6.340179], [0.0, 2.948, 6.340179]]}, "structure_after_relaxing_A": {"symbols": ["O", "O", "O", "O", "O", "O", "O", "O", "O", "O", "O", "O", "Zr", "Zr", "Zr", "Zr", "Ba", "Ba", "Ba", "Ba"], "cell": [[5.896, 0.0, 0.0], [0.0, 5.896, 0.0], [0.0, -8.1e-05, 8.455655]], "positions": [[1.364726, 1.583193, 8.45575], [4.312726, 1.364726, -9.4e-05], [1.583274, 4.531193, 8.45575], [4.531274, 4.312726, -9.4e-05], [-4e-05, -2e-05, 2.113914], [2.94804, 2.94798, 2.113914], [1.583274, 1.364686, 4.227733], [4.531274, 1.583234, 4.227922], [1.364726, 4.312686, 4.227733], [4.312726, 4.531234, 4.227922], [5.89604, -6.1e-05, 6.341741], [2.94796, 2.947939, 6.341741], [-0.0, 0.0, -0.0], [2.948, 2.948, -0.0], [-0.0, -4e-05, 4.227828], [2.948, 2.94796, 4.227828], [2.94804, -2e-05, 2.113914], [-4e-05, 2.94798, 2.113914], [2.94796, -6.1e-05, 6.341741], [4e-05, 2.947939, 6.341741]]}}], "superlattice": {"thicknesses_A": {"Ba₀.₅Pb₀.₅ZrO₃": 23.1, "BaZrO₃": 27.5}, "atoms_held": [1, 3, 6, 8, 11, 14, 17, 20, 23, 26, 29, 31, 34, 36, 39, 42, 45, 48, 51, 53, 56, 59, 63, 66, 70, 73, 76, 79, 82, 85, 89, 92, 95, 98, 102, 105, 108, 111, 115, 118], "structure_before_relaxing_A": {"symbols": ["O", "O", "O", "O", "O", "O", "O", "O", "O", "O", "O", "O", "O", "O", "O", "O", "O", "O", "O", "O", "O", "O", "O", "O", "O", "O", "O", "O", "O", "O", "O", "O", "O", "Zr", "Zr", "Zr", "Zr", "Zr", "Zr", "Zr", "Zr", "Zr", "Zr", "Zr", "Ba", "Ba", "Ba", "Pb", "Pb", "Pb", "Ba", "Ba", "Pb", "Pb", "Pb", "O", "O", "O", "O", "O", "O", "O", "O", "O", "O", "O", "O", "O", "O", "O", "O", "O", "O", "O", "O", "O", "O", "O", "O", "O", "O", "O", "O", "O", "O", "O", "O", "O", "O", "O", "O", "O", "O", "O", "Zr", "Zr", "Zr", "Zr", "Zr", "Zr", "Zr", "Zr", "Zr", "Zr", "Zr", "Zr", "Zr", "Ba", "Ba", "Ba", "Ba", "Ba", "Ba", "Ba", "Ba", "Ba", "Ba", "Ba", "Ba", "Ba"], "cell": [[5.896, 0.0, 0.0], [0.0, 5.896, 0.0], [0.0, -0.000263, 50.542964]], "positions": [[1.345693, 1.602022, 50.318545], [1.345693, 1.602285, 8.161794], [1.345693, 1.602285, 16.548007], [4.277226, 1.329272, 8.385639], [4.277226, 1.329272, 16.771852], [1.618774, 4.566728, 0.000574], [1.618774, 4.566728, 8.386787], [1.618774, 4.566728, 16.773], [4.550307, 4.293715, 8.610633], [4.550307, 4.293715, 16.996846], [0.148348, 0.273035, 2.096553], [0.148348, 0.273035, 10.482766], [0.148348, 0.273035, 18.868979], [2.67568, 2.798966, 2.096553], [2.67568, 2.798966, 10.482766], [2.67568, 2.798966, 18.868979], [1.345693, 1.602285, 4.417526], [1.345693, 1.602285, 12.803739], [1.345693, 1.602285, 21.189952], [4.277226, 1.329272, 4.19368], [4.277226, 1.329272, 12.579893], [4.277226, 1.329272, 20.966106], [1.618774, 4.566728, 4.192533], [1.618774, 4.566728, 12.578746], [1.618774, 4.566728, 20.964959], [4.550307, 4.293715, 3.968687], [4.550307, 4.293715, 12.3549], [4.550307, 4.293715, 20.741113], [5.747652, 5.622965, 6.28966], [5.747652, 5.622965, 14.675873], [3.22032, 3.097034, 6.28966], [3.22032, 3.097034, 14.675873], [3.22032, 3.097034, 23.062086], [-0.0, -0.0, -0.0], [-0.0, -0.0, 8.386213], [-0.0, -0.0, 16.772426], [2.948, 2.948, 8.386213], [2.948, 2.948, 16.772426], [-0.0, -0.0, 4.193107], [-0.0, -0.0, 12.57932], [-0.0, -0.0, 20.965533], [2.948, 2.948, 4.193107], [2.948, 2.948, 12.57932], [2.948, 2.948, 20.965533], [2.993153, 5.851036, 2.096553], [2.993153, 5.851036, 10.482766], [2.993153, 5.851036, 18.868979], [0.171545, 2.777278, 2.096553], [0.171545, 2.777278, 10.482766], [0.171545, 2.777278, 18.868979], [2.902847, 0.044964, 6.28966], [2.902847, 0.044964, 14.675873], [5.724455, 3.118722, 6.28966], [5.724455, 3.118722, 14.675873], [5.724455, 3.118722, 23.062086], [1.364726, 1.583254, 25.176094], [1.364726, 1.583173, 33.631749], [1.364726, 1.583092, 42.087404], [4.312726, 1.364706, 25.175905], [4.312726, 1.364625, 33.63156], [4.312726, 1.364544, 42.087215], [4.312726, 1.364463, 50.54287], [1.583274, 4.531254, 25.176094], [1.583274, 4.531173, 33.631749], [1.583274, 4.531092, 42.087404], [4.531274, 4.312706, 25.175905], [4.531274, 4.312625, 33.63156], [4.531274, 4.312544, 42.087215], [4.531274, 4.312463, 50.54287], [5.89596, -4e-05, 27.289913], [5.89596, -0.000121, 35.745568], [5.89596, -0.000202, 44.201223], [2.94804, 2.94796, 27.289913], [2.94804, 2.947879, 35.745568], [2.94804, 2.947798, 44.201223], [1.583274, 1.364666, 29.403732], [1.583274, 1.364585, 37.859387], [1.583274, 1.364504, 46.315042], [4.531274, 1.583214, 29.403921], [4.531274, 1.583133, 37.859576], [4.531274, 1.583052, 46.315231], [1.364726, 4.312666, 29.403732], [1.364726, 4.312585, 37.859387], [1.364726, 4.312504, 46.315042], [4.312726, 4.531214, 29.403921], [4.312726, 4.531133, 37.859576], [4.312726, 4.531052, 46.315231], [4e-05, -0.0, 23.062085], [4e-05, -8.1e-05, 31.51774], [4e-05, -0.000162, 39.973395], [4e-05, -0.000243, 48.42905], [2.94796, 2.947919, 31.51774], [2.94796, 2.947838, 39.973395], [2.94796, 2.947757, 48.42905], [-0.0, -2e-05, 25.175999], [-0.0, -0.000101, 33.631654], [-0.0, -0.000182, 42.087309], [2.948, 2.94798, 25.175999], [2.948, 2.947899, 33.631654], [2.948, 2.947818, 42.087309], [2.948, 2.948, -0.0], [-0.0, -6e-05, 29.403827], [-0.0, -0.000141, 37.859482], [-0.0, -0.000222, 46.315137], [2.948, 2.94794, 29.403827], [2.948, 2.947859, 37.859482], [2.948, 2.947778, 46.315137], [2.94804, -4e-05, 27.289913], [2.94804, -0.000121, 35.745568], [2.94804, -0.000202, 44.201223], [5.89596, 2.94796, 27.289913], [5.89596, 2.947879, 35.745568], [5.89596, 2.947798, 44.201223], [2.94796, -0.0, 23.062085], [2.94796, -8.1e-05, 31.51774], [2.94796, -0.000162, 39.973395], [2.94796, -0.000243, 48.42905], [4e-05, 2.947919, 31.51774], [4e-05, 2.947838, 39.973395], [4e-05, 2.947757, 48.42905]]}, "structure_after_relaxing_A": {"symbols": ["O", "O", "O", "O", "O", "O", "O", "O", "O", "O", "O", "O", "O", "O", "O", "O", "O", "O", "O", "O", "O", "O", "O", "O", "O", "O", "O", "O", "O", "O", "O", "O", "O", "Zr", "Zr", "Zr", "Zr", "Zr", "Zr", "Zr", "Zr", "Zr", "Zr", "Zr", "Ba", "Ba", "Ba", "Pb", "Pb", "Pb", "Ba", "Ba", "Pb", "Pb", "Pb", "O", "O", "O", "O", "O", "O", "O", "O", "O", "O", "O", "O", "O", "O", "O", "O", "O", "O", "O", "O", "O", "O", "O", "O", "O", "O", "O", "O", "O", "O", "O", "O", "O", "O", "O", "O", "O", "O", "O", "Zr", "Zr", "Zr", "Zr", "Zr", "Zr", "Zr", "Zr", "Zr", "Zr", "Zr", "Zr", "Zr", "Ba", "Ba", "Ba", "Ba", "Ba", "Ba", "Ba", "Ba", "Ba", "Ba", "Ba", "Ba", "Ba"], "cell": [[5.896, 0.0, 0.0], [0.0, 5.896, 0.0], [0.0, -0.000263, 50.542964]], "positions": [[1.336993, 1.611334, 50.453902], [1.345693, 1.602285, 8.161794], [1.343168, 1.605707, 16.570224], [4.277226, 1.329272, 8.385639], [4.276714, 1.331862, 16.76827], [1.589027, 4.546868, -0.048872], [1.618774, 4.566728, 8.386787], [1.619294, 4.570734, 16.76819], [4.550307, 4.293715, 8.610633], [4.546955, 4.298267, 16.988934], [0.111127, 0.241734, 2.095955], [0.148348, 0.273035, 10.482766], [0.127651, 0.261544, 18.87164], [2.706582, 2.838618, 2.096002], [2.67568, 2.798966, 10.482766], [2.690134, 2.822814, 18.871113], [1.307006, 1.641462, 4.352378], [1.345693, 1.602285, 12.803739], [1.334952, 1.616007, 21.140256], [4.249821, 1.302243, 4.196499], [4.277226, 1.329272, 12.579893], [4.257662, 1.312548, 20.968111], [1.646554, 4.594977, 4.196988], [1.618774, 4.566728, 12.578746], [1.645446, 4.595886, 20.966692], [4.567483, 4.276989, 4.014732], [4.550307, 4.293715, 12.3549], [4.579252, 4.269221, 20.824125], [5.762849, 5.634444, 6.290096], [5.747652, 5.622965, 14.675873], [3.210002, 3.081768, 6.290039], [3.22032, 3.097034, 14.675873], [3.184411, 3.057752, 23.071846], [0.012469, -0.025279, -0.019517], [0.0, 0.0, 8.386213], [-0.002183, -0.004193, 16.772127], [2.948, 2.948, 8.386213], [2.950232, 2.95019, 16.772418], [-0.003547, -0.017348, 4.193276], [0.0, 0.0, 12.57932], [0.003208, 0.014129, 20.972583], [2.964808, 2.951643, 4.192933], [2.948, 2.948, 12.57932], [2.931417, 2.945464, 20.97052], [2.999039, 5.844533, 2.073964], [2.993153, 5.851036, 10.482766], [2.993973, 5.849578, 18.872154], [0.254745, 2.691636, 2.110013], [0.171545, 2.777278, 10.482766], [0.180816, 2.757916, 18.874028], [2.901916, 0.046055, 6.291431], [2.902847, 0.044964, 14.675873], [5.726597, 3.116531, 6.281237], [5.724455, 3.118722, 14.675873], [5.632015, 3.200945, 23.062105], [1.401391, 1.547487, 25.101751], [1.364726, 1.583173, 33.631749], [1.364597, 1.583315, 42.074011], [4.304633, 1.346915, 25.21341], [4.312726, 1.364625, 33.63156], [4.313909, 1.366459, 42.08549], [4.29748, 1.359261, 50.495549], [1.607112, 4.544214, 25.218482], [1.583274, 4.531173, 33.631749], [1.58152, 4.530065, 42.085116], [4.568582, 4.278079, 25.249846], [4.531274, 4.312625, 33.63156], [4.528005, 4.315905, 42.097013], [4.489694, 4.354333, 50.618652], [5.92179, 0.030467, 27.290701], [5.89596, -0.000121, 35.745568], [5.913238, 0.014684, 44.197323], [2.922301, 2.92179, 27.290055], [2.94804, 2.947879, 35.745568], [2.932707, 2.931369, 44.197365], [1.581255, 1.367668, 29.431906], [1.583274, 1.364585, 37.859387], [1.573927, 1.374171, 46.343229], [4.526706, 1.578877, 29.409677], [4.531274, 1.583133, 37.859576], [4.524741, 1.576275, 46.306706], [1.371204, 4.319117, 29.405582], [1.364726, 4.312585, 37.859387], [1.37202, 4.319598, 46.307576], [4.321606, 4.52308, 29.38037], [4.312726, 4.531133, 37.859576], [4.31756, 4.526604, 46.272931], [-0.105021, -0.234698, 23.072072], [-0.008554, -0.007598, 31.518352], [4e-05, -0.000162, 39.973395], [-0.033331, -0.032673, 48.422849], [2.954492, 2.957845, 31.518433], [2.94796, 2.947838, 39.973395], [2.982094, 2.980729, 48.422736], [-0.012038, 0.02413, 25.186328], [0.0, -0.000101, 33.631654], [0.000905, 0.001531, 42.085036], [2.920568, 2.958975, 25.187472], [2.948, 2.947899, 33.631654], [2.946261, 2.947002, 42.085045], [2.973258, 2.93555, -0.019422], [0.002082, 0.002609, 29.405541], [0.0, -0.000141, 37.859482], [-0.001381, -0.002635, 46.307707], [2.945637, 2.94555, 29.406433], [2.948, 2.947859, 37.859482], [2.950682, 2.949269, 46.307803], [2.946297, -0.000272, 27.298067], [2.94804, -0.000121, 35.745568], [2.946753, 0.000996, 44.197133], [5.88736, 2.954129, 27.282647], [5.89596, 2.947879, 35.745568], [5.895612, 2.948333, 44.198877], [2.897994, 0.049143, 23.087553], [2.949834, -0.002099, 31.517701], [2.94796, -0.000162, 39.973395], [2.950314, -0.002502, 48.41404], [4.9e-05, 2.948332, 31.516173], [4e-05, 2.947838, 39.973395], [0.007891, 2.939849, 48.431086]]}}, "run_times": ["r²SCAN relaxation of a strained layer in the DFT code, 4 runs (20 atoms): 39 to 204 s each on 16 vCPUs (AMD EPYC, Intel Xeon).", "r²SCAN bands and permittivity of a strained layer in the DFT code, 2 runs (20 atoms): 88 to 180 s each on 16 vCPUs (AMD EPYC, Intel Xeon).", "r²SCAN, HSE06, dielectric-dependent hybrid and spin–orbit levels of a strained layer in the DFT code, 2 runs (20 atoms): 192 to 283 s each on 16 vCPUs (AMD EPYC, Intel Xeon).", "r²SCAN relaxation of the superlattice (120 atoms): 257 s on 16 vCPUs (Intel Xeon)."]}